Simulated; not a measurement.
{"property": "adsorption energy beyond DFT", "adsorbate": "AcOH", "adsorbate_name": "acetic acid", "adsorbate_formula": "C2H4O2", "surface": "bare monoclinic HfO₂(-111)", "series": ["Adsorption of the carboxylic acids, RCOOH, on bare monoclinic HfO₂(-111), changing the group R", "Adsorption of AcOH on bare oxides, changing the oxide", "Adsorption of AcOH on bare HfO₂, changing its form and face", "Adsorption of AcOH on monoclinic HfO₂(-111), changing how the surface is ended"], "definition": "The energy of the slab with one adsorbate, less those of the relaxed clean slab and the free adsorbate, so that a negative one means binding. It has no zero-point, thermal or spin–orbit term.", "slab": "The slab was cut from the bulk crystal, with 3 trilayers, of which the lowest is held. Its back is bare and relaxed. Its cell has 72 O and 36 Hf, and one adsorbate on one side, which is 0.76 per nm².", "structures": "A value beyond DFT is from single points on r²SCAN+rVV10's lattice and structures, and not at its own minimum. The structure with the adsorbate is the lowest found in which it stays whole, from poses that learned potentials proposed. 2 of its O are each bonded to 1 Hf of the surface; 1 of its C is bonded to 1 O of the surface.", "methods": {"RPA": "Exact exchange and the RPA's correlation on PBEsol's orbitals, with PAW, cutoffs of 570 eV for the orbitals and 200 eV for the response, and the DFT code's own corrections for that cutoff and for the mesh. It takes the whole slab, without spin, in a cell 22 Å high, with the Γ point, and the free adsorbate in a box. rSE adds renormalised single excitations.", "the functionals": "Plane-wave PAW DFT, with a dipole correction and Gaussian smearing of 0.01 eV, extrapolated to none. r²SCAN+rVV10 relaxed the slabs at a cutoff of 570 eV with the Γ point. rev-vdW-DF2, RPBE-D3, HSE06-D3 and ωB97M-V are self-consistent single points on those structures, at 510 eV (570 for ωB97M-V). D3 is the dftd3 library's, with zero damping for RPBE and Becke–Johnson damping for HSE06. The free adsorbate is in a box, at Γ. The DFT code's cutoffs are the middle of a smooth edge, and its single points have its search for lower electronic states. The slab's runs have no spin, and that with the adsorbate was tested for a magnetic state."}, "known_errors": {"beyond DFT": "This sort of face and adsorbate is unchecked against measurements. Against 13 measured energies of small molecules on bare TiO₂, RPA+rSE erred by 0.23 eV (29%) on average, nearly all by binding too strongly, which missed our marks; RPA erred by 0.06 eV (8%) on average, which met our marks; r²SCAN+rVV10 erred by 0.14 eV (18%) in the same cases. rSE can overshoot in bonds to a metal with an empty d shell. In 76 adsorptions on covalent faces, mostly weak ones (with a median of 0.4 eV), correcting a cluster to CCSD(T) moved RPA+rSE by 0.03 eV (6%) on average, and the RPA alone lay 0.09 eV (17%) from the result. In tests of convergence alone, a finer mesh or a higher response cutoff moved the RPA by 0.01 eV (1%) on average.", "the functionals": "Against 25 measured energies of small molecules on bare MgO, TiO₂ and ZnO, r²SCAN+rVV10 passed our check. It missed them by 0.12 eV on average (20% of their mean), always binding too strongly, and changes between like cases by 0.08 eV (23%). The other methods' errors in the energies were 9% in rev-vdW-DF2, 17% in RPBE-D3, 24% in HSE06-D3 and 19% in ωB97M-V. In 76 adsorptions of molecules on silicon and, less often, its oxide and nitride, mostly weak ones, the mean differences from our values corrected to CCSD(T) were 8% (0.05 eV) for r²SCAN+rVV10, 10% for rev-vdW-DF2, 12% for ωB97M-V, 15% for RPBE-D3 and 17% for HSE06-D3. In 70 random cases, two searches that were at least as thorough as this one differed by over 0.05 eV in five (by up to 1.2 eV, or about 50%), and in a sixth only one of them found a minimum with the molecule whole. So a lower structure is missed in a few per cent or more. In 25 cases, 1.3 to 2 times the area moved the energy by 0.02 eV on average (1%), and 0.19 at most. In 27 cases on nine crystalline faces, a slab half as thick again moved it by 0.01 eV on average (1%) and 0.08 at most, but on rutile TiO₂(110) the thickness moved it by up to 0.3 eV (12%)."}, "notes": ["In r²SCAN+rVV10 the search also met a lower product of a reaction, so the whole adsorbate is at best metastable."], "adsorption_energy_eV": {"RPA+rSE": -1.69, "RPA": -1.52, "r²SCAN+rVV10": -1.73, "rev-vdW-DF2": -1.38, "RPBE-D3": -0.91, "HSE06-D3": -1.66, "ωB97M-V": -1.8}, "agreement": "All the methods agree on the sign.", "parts_of_RPA+rSE_eV": {"without_correlation": -0.69, "RPA_correlation": -0.83, "single_excitations": -0.17}, "structure": {"about": "In Å, from the slab's nearest atom, with z along the outward normal.", "cell_ang": [[11.87, 0.0, 0.0], [-4.945, 11.033, 0.0], [0.0, 0.0, 30.0]], "adsorbate": ["C 0.74 0.31 2.27", "C 0.26 0.95 1.00", "O 0.98 2.00 0.62", "O -1.23 1.33 1.20", "H 0.82 1.06 3.06", "H 1.73 -0.12 2.08", "H 0.06 -0.48 2.58", "H -1.31 2.24 1.50"], "nearest_atoms_of_the_slab": ["O 0.00 0.00 0.00", "Hf 1.37 2.85 -1.26", "Hf -1.85 0.80 -0.91", "O -2.93 2.69 -0.44", "O -0.65 2.34 -1.43", "O 3.44 2.50 -0.64", "O 2.72 -1.07 -0.46", "O 1.86 0.92 -1.95", "O 0.27 4.66 -0.98", "Hf 0.94 -1.03 -1.57", "Hf -1.73 4.17 -1.23", "O -2.96 -1.13 -0.51", "Hf 3.92 0.50 -1.16", "O -0.87 -0.23 -2.41"]}, "run_times": ["the RPA on PBEsol's orbitals, in the DFT code (116 atoms): 69 s on one H100.", "the RPA on PBEsol's orbitals, in the DFT code (108 atoms): 72 s on one H200.", "the RPA on PBEsol's orbitals, for the free adsorbate, in the DFT code (8 atoms): 24 s on one H100."]}